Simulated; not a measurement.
{"title": "The residual resistivity of VSi2 (C40) with V on sites of Si, 3.2 for each 100 of all its sites, which is 5% of its Si sites", "composition, at.%": {"V": 36.5, "Si": 63.5}, "the perfect crystal": "VSi2 (C40), P6_222 (180)", "series": ["The residual resistivity of VSi2 (C40) with V on sites of Si", "The residual resistivity of VSi2 (C40) with defects, about 3 for each 100 of all the crystal's sites", "The residual resistivity of silicides with the other element on sites of Si, about 3 for each 100 of all the crystal's sites"], "method": "The Kubo–Greenwood formula, summed by our own script on the levels and velocities of plane-wave PAW DFT in VASP 6.6.1, in r²SCAN, PBEsol and LDA, all on structures that PBEsol relaxed at 400 eV on 2×2×2 k-points. Each method has one self-consistent run on each cell, on 8 other inequivalent k-points, at 400 eV, with a Gaussian smearing of 0.1 eV and the PBE PAW datasets Si and V_pv. These cells have no spin, since PBEsol, begun with parallel moments, had kept none over 0.15 μB by the end of its relaxation, though its iterations can lose weak ones. A periodic cell conducts perfectly by itself, so each one's conductivity, as a mean over directions, was summed with an added scattering rate η of 0.1 to 0.5 eV (a Lorentzian's half width), and fitted to 1/(ρ + aη) + cη. The result is the cells' mean ρ, and the extrapolation is our own. The atoms are at rest, so it leaves out phonons, as well as grain boundaries, surfaces, spin–orbit coupling and localisation beyond the cell.", "structures found by": "Three supercells of different shapes each had 63 V and 126 Si sites. In each, 6 random Si atoms were replaced by V. Each cell was shaken and relaxed on the learned potential PET-MAD, and PBEsol then relaxed its atoms and its cell. The disorder is frozen in, and wasn't annealed. We didn't calculate whether the crystal would hold so much, or would hold it in this form, so a real film may instead have other defects, clusters or a second phase.", "our tests": "We compared about 680 of our results with about 3 defects for each 100 sites, in PBEsol, with the dilute limit by another method and program, which they needn't match exactly. In hosts with ample carriers, about 530 defects with no spin gave a median of 0.99 times that limit, with four fifths between 0.78 and 1.22 times, and all between 0.3 and 2.5. Another 70 weak scatterers, whose limit is under 5 µΩ·cm, gave 0.8 to 2.3 times, and 34 that were run with spin 0.2 to 1.9. In semimetals and other hosts with few carriers, 46 gave 0.1 to 3.3 times. That leaves out the cases that we call unresolved and ten whose guests lay in another place, and no larger amount was compared. The functionals share these errors, so their spread is no bound on them.", "lab check": "This method narrowly passed its lab check on crystals. r²SCAN (or PBEsol, for three with moments) was off by a factor of 1.32 on average, where our limit for passing is 1.35, against the measured residual resistivities of 21 crystals with 2 to 26% of vacancies or solutes. It gave 0.6 to 1.3 times the measured value, but 3.5 times for one nitride whose perfect crystal is unstable. It put in the right order all ten pairs that differ only in amount, and whose measured values differ by over 20%. None had interstitials or exchanged atoms, and none was of NiAl, TiN, Ru, Mo, Rh or Ir.", "doubts": ["The perfect crystal should give zero, but gives 17 µΩ·cm in r²SCAN, 19 µΩ·cm in PBEsol and 19 µΩ·cm in LDA, as the fit can take low transitions between a crystal's own bands for scattering. This value may be too high by about as much.", "Some of these results are doubtful; see the notes after them."], "results": {"r²SCAN": {"the residual resistivity, in µΩ·cm": 119, "the same from each cell alone, µΩ·cm": [128, 113, 116], "the same from η of 0.2 to 0.6 eV, µΩ·cm": 131, "the same for the perfect crystal, which should give zero, µΩ·cm": 17.2, "states at the Fermi level, per eV and atom": 0.55, "the perfect crystal's states there": 0.66}, "PBEsol": {"the residual resistivity, in µΩ·cm": 123, "the same from each cell alone, µΩ·cm": [132, 118, 118], "the same from η of 0.2 to 0.6 eV, µΩ·cm": 135, "the same for the perfect crystal, which should give zero, µΩ·cm": 18.7, "states at the Fermi level, per eV and atom": 0.59, "the perfect crystal's states there": 0.72}, "LDA": {"the residual resistivity, in µΩ·cm": 124, "the same from each cell alone, µΩ·cm": [134, 119, 120], "the same from η of 0.2 to 0.6 eV, µΩ·cm": 136, "the same for the perfect crystal, which should give zero, µΩ·cm": 18.9, "states at the Fermi level, per eV and atom": 0.59, "the perfect crystal's states there": 0.72}}, "the methods' range, as % of their mean": 4, "the resistivity over the number of defects for each 100 of all the sites, µΩ·cm": {"r²SCAN": 37, "PBEsol": 39, "LDA": 39}, "each element's rough share of the states at the Fermi level within the atoms' spheres, in r²SCAN, %": {"V": 94, "Si": 6}, "the relaxed cells, in PBEsol": {"density, g/cm³": 4.84, "the perfect crystal's density, g/cm³": 4.76, "swelling over the perfect crystal with as many sites, % by volume (unsure by 0.5 points or more)": 0.3, "the largest principal strain of any cell against the perfect crystal, at equal volumes, % (unsure by up to 2 points)": 0.5, "rms move of the atoms from their sites, Å": 0.04, "shortest and typical distance from an atom of the first element to the nearest of the second, Å": {"V–V": [2.46, 3.05], "V–Si": [2.45, 2.48], "Si–Si": [2.44, 2.47]}}, "the first cell": {"vectors, Å": [[-11.309, 3.909, 0.002], [2.263, 3.908, -12.72], [-6.787, -11.735, -6.363]], "atoms, Å": [["Si", -9.05, -1.28, -15.92], ["Si", -12.45, -0.63, -13.81], ["Si", -12.42, -4.55, -5.33], ["Si", -11.33, -2.6, -15.92], ["Si", -7.89, -3.29, -13.82], ["Si", -12.47, -7.18, -5.31], ["Si", -6.79, -5.13, -9.56], ["Si", -10.22, -4.56, -7.41], ["Si", -7.89, -4.54, -11.67], ["Si", -9.05, -6.55, -9.55], ["Si", -5.63, -7.19, -7.44], ["Si", -7.95, -7.18, -11.67], ["Si", -4.51, -1.31, -15.93], ["Si", -7.94, -0.63, -13.82], ["Si", -7.89, -4.54, -5.33], ["Si", -6.78, -2.64, -15.92], ["Si", -3.36, -3.29, -13.83], ["Si", -7.94, -7.18, -5.33], ["Si", -12.46, -0.64, -7.43], ["Si", -10.15, -0.65, -11.66], ["Si", -11.32, -2.62, -9.54], ["Si", -7.93, -3.21, -7.45], ["Si", -10.19, -3.23, -11.67], ["Si", -9.04, -1.27, -3.16], ["Si", -10.2, 3.27, -13.75], ["Si", -10.18, -0.63, -5.27], ["Si", -11.3, -2.63, -3.17], ["Si", -5.62, 0.62, -13.77], ["Si", -10.2, -3.28, -5.28], ["Si", -13.58, -1.28, -9.54], ["Si", -5.69, -4.5, -7.47], ["Si", -3.37, -4.54, -11.68], ["Si", -4.54, -6.54, -9.55], ["Si", -12.43, -3.28, -7.44], ["Si", -14.73, -3.28, -11.65], ["Si", -13.55, -1.28, -3.18], ["Si", -3.39, -0.7, -13.79], ["Si", -3.39, -4.6, -5.3], ["Si", -10.15, 0.64, -13.76], ["Si", -14.73, -3.29, -5.29], ["Si", -4.5, -1.29, -9.52], ["Si", -7.91, -0.7, -7.45], ["Si", -5.64, -0.69, -11.66], ["Si", -3.33, -3.27, -7.39], ["Si", -5.68, -3.27, -11.66], ["Si", -4.52, -1.28, -3.15], ["Si", -5.67, 3.26, -13.76], ["Si", -5.63, -0.64, -5.26], ["Si", -6.79, -2.64, -3.17], ["Si", -1.09, 0.64, -13.75], ["Si", -5.69, -3.28, -5.29], ["Si", -6.78, 2.63, -9.56], ["Si", -10.15, 3.26, -7.42], ["Si", -7.89, 3.27, -11.66], ["Si", -9.06, 1.2, -9.56], ["Si", -5.61, 0.63, -7.39], ["Si", -7.94, 0.62, -11.66], ["Si", -6.8, 2.63, -3.17], ["Si", -10.2, 3.28, -1.03], ["Si", -9.02, 1.31, -3.17], ["Si", -5.63, 0.63, -1.04], ["Si", -7.93, 0.64, -5.32], ["Si", -11.29, 2.62, -9.55], ["Si", -3.39, -0.64, -7.41], ["Si", -1.11, -0.65, -11.63], ["Si", -2.25, -2.64, -9.55], ["Si", -10.19, 0.59, -7.45], ["Si", -12.47, 0.61, -11.67], ["Si", -11.33, 2.6, -3.16], ["Si", -3.41, -0.64, -1.04], ["Si", -1.12, -0.68, -5.3], ["Si", -2.25, -2.61, -3.14], ["Si", -7.88, 4.56, -13.75], ["Si", -2.26, 2.63, -9.53], ["Si", -5.7, 3.26, -7.41], ["Si", -3.37, 3.26, -11.65], ["Si", -4.51, 1.27, -9.53], ["Si", -1.09, 0.63, -7.41], ["Si", -3.41, 0.62, -11.66], ["Si", -9.05, -9.1, -9.55], ["Si", -12.47, -8.47, -7.43], ["Si", -10.17, -8.45, -11.66], ["Si", -4.53, 1.28, -3.16], ["Si", -1.11, 0.64, -1.05], ["Si", -3.41, 0.64, -5.28], ["Si", -11.31, -5.18, -15.9], ["Si", -14.73, -4.56, -13.78], ["Si", -12.41, -4.55, -18.02], ["Si", -6.79, 5.18, -9.53], ["Si", -10.16, -7.18, -13.78], ["Si", -5.67, 4.55, -11.65], ["Si", -11.33, -5.19, -9.55], ["Si", -14.74, -4.54, -7.44], ["Si", -12.42, -4.55, -11.67], ["Si", -13.59, -6.57, -9.56], ["Si", -10.16, -7.18, -7.43], ["Si", -12.51, -7.21, -11.67], ["Si", -9.05, 6.55, -9.53], ["Si", -7.94, -8.47, -13.78], ["Si", 1.16, 3.28, -11.65], ["Si", 0.0, 1.27, -9.54], ["Si", -7.9, 4.53, -7.42], ["Si", -10.19, 4.55, -11.64], ["Si", -15.84, -5.2, -9.55], ["Si", -7.94, -8.46, -7.44], ["Si", -5.64, -8.47, -11.66], ["Si", -6.79, -10.46, -9.54], ["Si", -14.68, -7.19, -7.43], ["Si", -10.19, 4.54, -5.29], ["Si", -5.68, -4.55, -13.77], ["Si", -5.63, -8.45, -5.3], ["Si", -4.51, -6.52, -15.9], ["Si", -12.44, -3.22, -13.8], ["Si", -14.7, -3.22, -18.01], ["Si", -6.78, -5.19, -15.91], ["Si", -10.21, -4.54, -13.79], ["Si", -7.9, -4.55, -18.02], ["Si", -9.05, -6.55, -15.9], ["Si", -5.64, -7.19, -13.78], ["Si", -1.16, 4.55, -11.65], ["V", -14.69, -5.87, -5.36], ["V", -10.16, -1.96, -13.8], ["V", -9.06, -3.91, -15.92], ["V", -10.19, -5.87, -11.67], ["V", -7.92, -5.86, -7.44], ["V", -6.79, -7.81, -9.55], ["V", -10.18, -5.87, -5.3], ["V", -5.67, -1.96, -13.79], ["V", -4.55, -3.92, -15.92], ["V", -12.46, -1.96, -11.67], ["V", -10.2, -1.97, -7.37], ["V", -9.08, -3.95, -9.54], ["V", -9.05, -1.47, -9.54], ["V", -12.41, -1.96, -5.34], ["V", -7.91, 1.95, -13.77], ["V", -9.03, -3.92, -3.19], ["V", -5.66, -5.88, -11.67], ["V", -3.41, -5.87, -7.45], ["V", -13.57, -3.92, -9.55], ["V", -5.67, -5.86, -5.38], ["V", -12.42, 1.96, -13.73], ["V", -11.28, 0.01, -15.91], ["V", -2.22, -2.48, -15.91], ["V", -7.91, -1.96, -11.74], ["V", -5.61, -1.95, -7.35], ["V", -4.51, -3.9, -9.56], ["V", -6.76, -2.46, -9.53], ["V", -7.92, -1.95, -5.27], ["V", -3.39, 1.94, -13.77], ["V", -4.52, -3.89, -3.17], ["V", -10.17, 1.95, -11.66], ["V", -7.9, 1.93, -7.48], ["V", -6.75, 0.03, -9.53], ["V", -10.2, 1.93, -5.3], ["V", -7.91, 1.95, -1.04], ["V", -6.78, -0.02, -3.15], ["V", -8.02, 3.19, -5.3], ["V", -3.37, -1.96, -11.66], ["V", -12.43, 1.95, -7.46], ["V", -11.32, -0.02, -9.57], ["V", -3.39, -1.96, -5.26], ["V", -10.17, 5.86, -13.74], ["V", -11.3, -0.01, -3.11], ["V", -12.41, 0.65, -5.27], ["V", -5.64, 1.94, -11.66], ["V", -3.38, 1.96, -7.41], ["V", -2.26, 0.0, -9.53], ["V", -5.67, 1.95, -5.27], ["V", -10.18, -9.78, -7.42], ["V", -2.27, 0.02, -3.16], ["V", -7.91, 5.87, -11.64], ["V", -12.44, -5.86, -13.78], ["V", -4.52, 3.91, -9.53], ["V", -14.72, -5.88, -11.68], ["V", -12.45, -5.87, -7.43], ["V", -11.31, -7.82, -9.54], ["V", -1.13, 1.95, -11.64], ["V", 1.12, 1.96, -7.43], ["V", -9.04, 3.9, -9.55], ["V", -1.13, 1.94, -5.3], ["V", -5.66, -9.78, -7.44], ["V", -9.06, 3.91, -3.14], ["V", -5.68, -5.87, -18.03], ["V", -3.41, -5.88, -13.74], ["V", -13.58, -3.93, -15.9], ["V", -13.58, -1.36, -15.91], ["V", -10.18, -5.87, -18.01], ["V", -7.92, -5.87, -13.79], ["V", -6.78, -7.82, -15.9]]}, "notes_on_the_results": {"doubts": ["The perfect crystal has few or slow carriers, which so few k-points sample poorly, so with few or weak defects the value may be off severalfold."]}, "run_times": ["relaxations with the learned potential PET-MAD, and not DFT, 4 runs (189 atoms): 21 to 39 s each on 4 vCPUs (AMD EPYC, Intel Xeon).", "PBEsol test for moments, in VASP, 4 runs (189 atoms): 1,002 to 1,381 s each on 32 vCPUs (AMD EPYC, Intel Xeon).", "PBEsol relaxation, in VASP, 4 runs (189 atoms): 495 to 2,004 s each on 32 vCPUs (AMD EPYC).", "r²SCAN single point with optical matrix elements, in VASP, 6 runs (189 atoms): 1,369 to 3,324 s each on 32 vCPUs (AMD EPYC, Intel Xeon).", "PBEsol single point with optical matrix elements, in VASP, 6 runs (189 atoms): 1,025 to 2,123 s each on 32 vCPUs (AMD EPYC, Intel Xeon).", "LDA single point with optical matrix elements, in VASP, 6 runs (189 atoms): 812 to 2,118 s each on 32 vCPUs (AMD EPYC, Intel Xeon)."]}